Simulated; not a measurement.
{"formula": "Sr3Ga2Al4", "space_group": "C2/m", "property": "Bader charges", "method": {"name": "r²SCAN, with Bader's analysis of the density", "program": "our DFT code", "known_error": "In our tests on over 100 crystals, our DFT code's and VASP's mean charges of an element differed by 0.01 e in the median, and by about 0.3 e at most, in perchlorates, where our DFT code's match a calculation with all the electrons."}, "notes": ["Sites are numbered by element in the order of the structure's list, and are given only where an element's atoms differ by 0.05 e or more.", "A Bader charge is not an oxidation state: in a salt it's usually smaller, and in an alloy it also counts how the atoms share the space.", "Our own script averages the atoms' charges, and gives any maximum of the density on a bond between two like atoms of a non-metal or metalloid to those atoms.", "Electrons between the atoms, as in an electride, count as an atom's unless the density has a maximum there."], "values": {"mean_charges_e": {"Sr": 1.3, "Ga": -1.55, "Al": -0.2}, "charges_of_unlike_sites_e": {"Al1": 0.09, "Al2": -0.49}, "mean_basin_volumes_Å3": {"Sr": 20.5, "Ga": 32.8, "Al": 25.9}}, "structure": {"cell": {"a": 11.372, "b": 4.625, "c": 9.066, "beta": 104.42}, "sites": [["Sr", "2a", 0, 0, 0], ["Sr", "4i", 0.3676, 0, 0.3152], ["Ga", "4i", 0.3334, 0, 0.6756], ["Al", "4i", 0.1049, 0, 0.4311], ["Al", "4i", 0.2748, 0, 0.9386]], "relaxed_in": "r²SCAN", "starting_structure": "a calculated one from the Alexandria database"}, "ground_state": {"method": "r²SCAN", "program": "our DFT code", "energy_above_hull_meV_per_atom": 51, "magnetic_order": "none"}, "run_times": {"this_property": ["Our DFT code, r²SCAN single point with Bader charges (9 atoms, 450 k-points): 11 s on 16 vCPUs (AMD EPYC)."]}}